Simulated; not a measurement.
{"formula": "YbCu4Al8", "space_group": "I4/mmm", "property": "Bader charges", "method": {"name": "r²SCAN, with Bader's analysis of the density", "program": "our DFT code", "known_error": "In our tests on over 100 crystals, our DFT code's and VASP's mean charges of an element differed by 0.01 e in the median, and by about 0.3 e at most, in perchlorates, where our DFT code's match a calculation with all the electrons."}, "notes": ["Sites are numbered by element in the order of the structure's list, and are given only where an element's atoms differ by 0.05 e or more.", "A Bader charge is not an oxidation state: in a salt it's usually smaller, and in an alloy it also counts how the atoms share the space.", "Our own script averages the atoms' charges, and gives any maximum of the density on a bond between two like atoms of a non-metal or metalloid to those atoms.", "Electrons between the atoms, as in an electride, count as an atom's unless the density has a maximum there.", "The values leave out spin–orbit coupling.", "The remaining notes are on the crystal's structure and ground state.", "r²SCAN binds trivalent Yb too weakly, by about 0.6 eV for each Yb atom beyond its usual error, and divalent YbCl₂ by 0.4, in our tests against measurement. It also puts Yb's filled 4f levels too high, which narrows the gap of a compound of divalent Yb or closes it."], "structure": {"cell": {"a": 8.73, "c": 5.078}, "sites": [["Yb", "2a", 0, 0, 0], ["Cu", "8f", 0.25, 0.25, 0.25], ["Al", "8i", 0.3472, 0, 0], ["Al", "8j", 0.2811, 0.5, 0]], "relaxed_in": "r²SCAN", "starting_structure": "a calculated one from the Materials Project"}, "values": {"mean_charges_e": {"Yb": 1.26, "Cu": -1.51, "Al": 0.6}, "charges_of_unlike_sites_e": {"Al1": 0.51, "Al2": 0.68}, "mean_basin_volumes_Å3": {"Yb": 15.7, "Cu": 18.5, "Al": 13.0}}, "ground_state": {"method": "r²SCAN", "program": "our DFT code", "energy_above_hull_meV_per_atom": 0, "magnetic_order": "none"}, "notes_on_the_results": {"notes": ["The remaining notes are on the crystal's structure and ground state.", "Spin–orbit coupling takes the ground state's density of states at the Fermi level from 0.24 to 0.31 per eV per atom."]}, "run_times": {"this_property": ["Our DFT code, r²SCAN single point with Bader charges (13 atoms, 500 k-points): 43 s on 4 vCPUs (AMD EPYC)."]}}